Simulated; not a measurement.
{"formula": "La3MnAlS7", "space_group": "P6_3", "property": "lattice thermal conductivity", "of": {"temperature_K": 600}, "method": {"name": "the phonons' Boltzmann equation with three-phonon, four-phonon and isotope scattering but none by spins, and wave-like tunnelling between branches, on forces from r²SCAN", "program": "The DFT code, phono3py 4.13 and FourPhonon 1.3, with our own scripts for the force constants", "known_error": "In our test of r²SCAN near 300 K on 7 crystals with such strongly damped phonons, it was typically a factor of 1.4 from the measured value, and mostly too low. None of those was a metal or a magnet, or held hydrogen."}, "notes": ["The crystal is taken as perfectly ordered, and any mixing of its elements on one kind of site, as in a solid solution, would usually lower the conductivity, and greatly if their masses differ widely.", "The conductivity is a mean over directions, for the perfect lattice as it is at 0 K, whether or not that survives to this temperature.", "The force constants were fitted to the forces in 58 randomly displaced supercells, with Born charges found by perturbation theory with PBEsol+U, on the crystal as relaxed in that, with a U of 3.9 eV on Mn.", "The forces are those of the antiferromagnetic state that was calculated, at 0 K. Heat that the spins carry is left out, and so is their scattering of phonons. That scattering would lower the lattice's part, above all where the spins are disordered. In our test at 300 K, MnF₂, MnO and MnTe, and NiO and Fe₂O₃ with a U, came out at 0.7 to 1.4 times their measured conductivities, but Cr₂O₃ at 3.4 times.", "The strongest bonds set the cubic forces' share, which says little of a loosely held atom.", "The carriers' medians are weighted by the heat that each mode carries, and that of the free path needn't be the product of the other two. These medians follow whichever modes still carry the heat, so more scattering can raise them.", "Branches are counted from the lowest at each wavevector.", "The phonons' mesh has 275 wavevectors, and a listed mode's share of the heat is that of all its equivalent wavevectors together. The modes nearest Γ also stand for the longer waves that the mesh misses, so their shares, and those of the lowest frequencies, depend on the mesh.", "Tunnelling between branches is in the conductivity, and is left out of the shares of the heat and of the medians.", "The grains' walls are taken to scatter every phonon. The values by axis within one grain have the bulk crystal's tunnelling.", "An element's sites are numbered in the order in which the structure lists them.", "The heat capacity and the diffusivity too are the vibrations' alone.", "Wavevectors q are in the reciprocal axes of the conventional cell.", "The remaining notes are on the crystal's structure and ground state.", "r²SCAN can choose the wrong magnetic order, or give one to a crystal that really has none."], "caution": "Some of these results are doubtful; see the notes after them.", "structure": {"cell": {"a": 10.261, "c": 6.064}, "sites": [["La", "6c", 0.1377, 0.3749, 0], ["Mn", "2a", 0, 0, 0.2813], ["Al", "2b", "1/3", "2/3", 0.4198], ["S", "2b", "1/3", "2/3", 0.7851], ["S", "6c", 0.0869, 0.2331, 0.5393], ["S", "6c", 0.1033, 0.5843, 0.2739]], "relaxed_in": "r²SCAN", "starting_structure": "a calculated one from the Materials Project"}, "values": {"conductivity_W_per_m_K": 1.0, "conductivity_by_axis_W_per_m_K": {"a": 0.93, "b": 0.93, "c": 1.2}, "isotopically_pure_conductivity_W_per_m_K": 1.0, "conductivity_in_100_nm_grains_W_per_m_K": 0.85, "conductivity_by_axis_within_one_100_nm_grain_W_per_m_K": {"a": 0.77, "b": 0.77, "c": 1.0}, "frequency_below_which_heat_is_carried_in_100_nm_grains_cm-1": {"50%": 40, "90%": 118}, "percent_of_heat_by_the_lowest_three_branches_in_100_nm_grains": 75, "lattice_thermal_diffusivity_mm2_per_s": 0.58, "isochoric_heat_capacity_MJ_per_m3_K": 1.76, "heat_carriers": {"median_free_path_nm": 27, "median_speed_km_per_s": 2.5, "median_lifetime_ps": 6.7, "percent_of_heat_capacity_that_carries_half_the_heat": 0.32}, "frequency_below_which_heat_is_carried_cm-1": {"50%": 37, "90%": 92}, "percent_of_heat_by_frequency_cm-1": {"0 to 40": 57, "40 to 60": 25, "60 to 80": 7, "80 to 100": 2, "100 to 120": 2, "120 to 140": 2, "140 to 160": 1, "over 160": 5}, "percent_of_heat_by_branch": {"1": 28, "2": 26, "3": 27, "4": 2, "5": 2, "6": 1, "7 to 72": 14}, "modes_that_carry_the_most_heat": [{"branch": 3, "at": "q = (1/5, 0, 1/11)", "equivalent_wavevectors": 12, "frequency_cm-1": 44, "speed_km_per_s": 4.4, "lifetime_ps": 6.8, "percent_of_heat": 9.6}, {"branch": 3, "at": "q = (1/5, 0, 0)", "equivalent_wavevectors": 6, "frequency_cm-1": 37, "speed_km_per_s": 4.4, "lifetime_ps": 9.2, "percent_of_heat": 8.0}, {"branch": 2, "at": "q = (1/5, 0, 1/11)", "equivalent_wavevectors": 12, "frequency_cm-1": 25, "speed_km_per_s": 2.6, "lifetime_ps": 13, "percent_of_heat": 6.4}, {"branch": 1, "at": "q = (1/5, 0, 1/11)", "equivalent_wavevectors": 12, "frequency_cm-1": 21, "speed_km_per_s": 2.4, "lifetime_ps": 15, "percent_of_heat": 6.4}, {"branch": 1, "at": "q = (1/5, 0, 0)", "equivalent_wavevectors": 6, "frequency_cm-1": 21, "speed_km_per_s": 2.6, "lifetime_ps": 18, "percent_of_heat": 5.9}, {"branch": 3, "at": "q = (0, 0, 1/11)", "equivalent_wavevectors": 2, "frequency_cm-1": 21, "speed_km_per_s": 4.3, "lifetime_ps": 32, "percent_of_heat": 5.7}, {"branch": 2, "at": "q = (1/5, 0, 0)", "equivalent_wavevectors": 6, "frequency_cm-1": 22, "speed_km_per_s": 2.8, "lifetime_ps": 14, "percent_of_heat": 4.8}, {"branch": 1, "at": "q = (1/5, 0, 2/11)", "equivalent_wavevectors": 12, "frequency_cm-1": 29, "speed_km_per_s": 2.3, "lifetime_ps": 9.4, "percent_of_heat": 2.9}], "heat_capacity_weighted_anharmonic_linewidth_percent_of_frequency": 5.4, "cubic_forces_at_classical_thermal_displacements_percent_of_harmonic": 25, "four_phonon_percent_of_heat_carrying_phonons_scattering": 11, "tunnelling_percent_of_conductivity": 30}, "ground_state": {"method": "r²SCAN", "program": "dft", "energy_above_hull_meV_per_atom": 0, "magnetic_order": "antiferromagnetic"}, "notes_on_the_results": {"notes": ["The conductivity would be 9% higher without four-phonon scattering, and unchanged in the relaxation-time approximation.", "Our own correction for the longest sound waves, which phono3py's mesh samples poorly, gives 14% of the conductivity.", "Tunnelling isn't calculated again for the mean values without four-phonon scattering, with one isotope of each element and in grains, but is held at 0.30 W/(m K).", "By the fitted force constants, the lowest optical mode at Γ is 53 cm⁻¹, moving the atoms mostly perpendicular to c, with 77% of its kinetic energy on La and 19% on S (14% on S2); and the lowest mode of the waves that double the cell, at M, is 43 cm⁻¹, moving the atoms mostly perpendicular to c, with 77% of its kinetic energy on La and 20% on S.", "At 600 K its phonons are strongly damped. Heat then also shifts their frequencies, which is left out, and can change the value by a third or more.", "A separate calculation of its harmonic spectrum, by frozen waves, found no imaginary mode at its own wavevectors.", "The remaining notes are on the crystal's structure and ground state.", "Without a U, the gap in r²SCAN of a compound with moments on an open d shell can be several times too narrow."]}, "run_times": {"this_property": ["Drawing of randomly displaced supercells: 2 s on 4 vCPUs (Intel Xeon).", "r²SCAN single point, 62 runs (spin-polarised): from 23 s (72 atoms, 4 k-points) to 4.0 min (120 atoms, 12 k-points) on 16 vCPUs (AMD EPYC), summing to 57 min.", "PBEsol+U single point (24 atoms, 36 k-points, spin-polarised): 33 s on 4 vCPUs (AMD EPYC).", "PBEsol+U single point (24 atoms, 112 k-points, spin-polarised): 28 s on 16 vCPUs (AMD EPYC).", "PBEsol+U relaxation (24 atoms, 36 k-points, spin-polarised, 6 steps): 31 s on 16 vCPUs (AMD EPYC).", "PBEsol+U single point with band energies, 3 runs (24 atoms, 112 k-points, spin-polarised): from 43 s (bands at 33 k-points) to 1.8 min (bands at 31 k-points) on 16 vCPUs, summing to 3.6 min.", "PBEsol+U DFPT permittivity and Born charges with their ground state (24 atoms, 45 k-points, 288-point k-mesh for the field's response in a reduced basis, spin-polarised): 20 min on 32 vCPUs (Intel Xeon).", "phono3py and FourPhonon, phonon Boltzmann transport with three-phonon scattering and randomly sampled four-phonon processes, after a fit of force constants to given forces (24 atoms, 275 three-phonon q-points): 3.7 min on 16 vCPUs (AMD EPYC).", "Together these used 28 vCPU-hours."]}}